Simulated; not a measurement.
{"formula": "Zr4SnSi", "space_group": "P4/mcc", "property": "optical response and colour of a metal", "method": {"name": "r²SCAN", "program": "dft", "known_error": "In our tests on 21 metals, its reflectance near 633 nm missed the measured one by 4 percentage points in the median, but by 19 to 28 in copper, TiN and AuAl₂, and in an earlier test by 38 in VN."}, "notes": ["The spectrum is that of independent particles, without local fields or spin–orbit coupling. The free electrons' damping isn't calculated, but taken as 0.1 eV. The transitions between bands are smeared by 0.1 eV, and their lifetimes, which would smooth peaks and dips, are left out.", "A reflectance is a flat surface's at normal incidence, and the colour is that of its mirror reflection in daylight. They and ε are means over polarisations. The film is free-standing and has that mean ε, and the sunlight is AM1.5G. The sphere is far smaller than the wavelength, and a value for a range is a mean over photon energy.", "The lowest plasmon is taken as the first energy at which ε₁ rises through zero with an ε₂ under 2, or under 5 if that zero is sharp. The strongest peak of energy loss can lie far higher. Over 8 eV ε₁ often grazes zero, so the plasmon can be many eV wide, and another zero could have counted. Its energy hasn't been tested against measurement."], "values": {"unscreened_plasma_energy_of_free_electrons_eV": 3.04, "least_unscreened_plasma_energy_over_polarisations_eV": 2.42, "polarisation_of_plasmon_and_onset": "along c", "lowest_plasmon_eV": 16.58, "interband_onset_eV": null, "reflectance_percent": {"450 nm": 47, "550 nm": 48, "633 nm": 52, "650 nm": 53}, "permittivity_at_633_nm": {"ε1": 1.0, "ε2": 18}, "interband_ε2": {"0.5 eV": 45, "0.75 eV": 39, "1 eV": 35, "1.25 eV": 26, "1.5 eV": 22, "2 eV": 18, "3 eV": 13, "5 eV": 10}, "colour_CIELAB": {"L*": 75, "a*": 2, "b*": 2, "C*": 3}, "sunlight_absorbed_by_an_opaque_piece_percent": 45, "daylight_through_a_10_nm_film_percent": 27, "width_of_hyperbolic_range_eV": 0.0, "absorption_of_a_small_sphere_in_water_um2_per_um3": {"400 to 700 nm": 16, "700 to 1350 nm": 5.1}, "mean_interband_ε2_from_800_to_2500_nm": 33}, "structure": {"cell": {"a": 6.776, "c": 5.531}, "sites": [["Zr", "8m", 0.1662, 0.3577, 0], ["Sn", "2a", 0, 0, 0.25], ["Si", "2c", 0.5, 0.5, 0.25]], "relaxed_in": "r²SCAN", "starting_structure": "a calculated one from the Alexandria database"}, "ground_state": {"method": "r²SCAN", "program": "dft", "energy_above_hull_meV_per_atom": 63, "magnetic_order": "none"}, "notes_on_the_results": {"notes": ["The free electrons' plasma energy is 3.04 eV (2.4 across c and 4.0 along c). The plasmon is given for light polarised along c, where the crystal conducts best. That polarisation's ε₁ first rises through zero at 2.33 eV, but with an ε₂ of 13 that is too damped to count as a plasmon. The lowest zero that is sharp, or has little loss, is the plasmon at 16.58 eV.", "Up to 8 eV, the mean ε₂ of the transitions between bands has a local peak of 11 at 6.0 eV. For light polarised along c, the ε₂ of the transitions between bands is already over 1 at 0.3 eV, the lowest energy that is looked at, so no onset is given. A clear window, in which it stays under 1 just above the plasmon, is looked for only where the plasmon lies under 5 eV.", "At 633 nm, by axis, ε is 3.2 + 21i across c and −3.3 + 14i along c.", "The absorption of a small sphere of it in water has no strong, clear peak between 0.5 and 5 eV, but rises to 39 μm² per μm³ by 5 eV. The sphere's plasmon needs ε₁ near −3.5 and a small ε₂.", "From 0.40 eV to 2.32 eV, ε₁ is negative for one polarisation and positive for another, and that is the widest of several such stretches. But to count as hyperbolic it has to be larger in size than ε₂ in both, and no such range is 0.05 eV wide. Within that stretch it comes nearest at 0.66 eV, where ε is 16 + 39i across c and −37 + 49i along c."]}, "run_times": {"this_property": ["r²SCAN single point with independent-particle optics (12 atoms, 250 k-points, 181 bands, k·p interpolation between the k-points): 1.9 min on 4 vCPUs (AMD EPYC)."]}}